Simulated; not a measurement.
{"formula": "Ti6CoNi", "space_group": "I4/mmm", "property": "magnetocrystalline anisotropy and orbital moments", "method": {"name": "r²SCAN with spin–orbit coupling, in the projected form, by second variation, summed by tetrahedra", "program": "dft", "known_error": "On 20 ferromagnetic metals in our tests, given their measured structures and orders, it had the measured easy direction for 16 and the anisotropy constant within a factor of two for 10, but another order can reverse its sign. r²SCAN has no unique form for spins that can tilt. On 60 random magnets with small cells, in the DFT code but with smearing, older PAW data and coarser k-meshes, the spin–orbit part in its multicollinear form, which we trust less, differed from the projected form's by a median of 21%, and had the other sign for 6. In the projected form, second variation came within 10% of self-consistent runs for 56 of the 58 of those that had both."}, "notes": ["The anisotropy is for 0 K, and includes the dipolar energy. We haven't tested the orbital moments against measurements.", "An element's sites are numbered as they come in the structure.", "The remaining notes are on the crystal's structure and ground state.", "r²SCAN puts the magnetic metals Cr, Fe and Co too low in energy beside many of their compounds, so one that has been made can seem unstable, most of all where that element is among its competing phases.", "r²SCAN can give a metal moments that are too large, or that the real one lacks, and can choose the wrong order."], "structure": {"cell": {"a": 4.211, "c": 13.707}, "sites": [["Ti", "4e", 0, 0, 0.2495], ["Ti", "8g", 0, 0.5, 0.1106], ["Co", "2a", 0, 0, 0], ["Ni", "2b", 0, 0, 0.5]], "relaxed_in": "r²SCAN", "starting_structure": "a calculated one from the Alexandria database"}, "values": {"anisotropy_constant_MJ_per_m3": -0.014, "anisotropy_energy_meV_per_magnetic_atom": -0.011, "easy_plane_at_right_angles_to": "c", "direction_is_clear_of_the_k_point_error": true, "orbital_moments_μB": {"spins along c": {"Ti2": -0.003, "Co": 0.044, "Ni": 0.005}, "spins along a": {"Ti2": -0.002, "Co": 0.044, "Ni": 0.021}}}, "ground_state": {"method": "r²SCAN", "program": "dft", "energy_above_hull_meV_per_atom": 42, "magnetic_order": "antiferromagnetic"}, "notes_on_the_results": {"notes": ["In the calculated order, spins are parallel out to 5.96 Å, and opposed in all of the Co–Co pairs at 7.47 Å and in none at 8.42 Å. The real crystal's pattern can be another.", "Spin–orbit coupling is added to the collinear state by second variation. In r²SCAN the spin moments within atomic spheres are Ti1 ±0.15, Ti2 ±0.13, Co ±1.34, Ni ±0.28 μB.", "The spins lie in the plane at right angles to c. Along c they cost 0.0107 meV per magnetic atom more, so K = −0.0142 MJ/m³, to within about 0.0006 from the k-points and how they are summed.", "In meV per magnetic atom, the energy along a less that along c is made of −0.0133 from spin–orbit coupling in second variation with smearing, −0.0009 from removing the smearing and +0.0034 from the dipolar fields between the atoms (without a sample's shape). Half the change in each element's spin–orbit energy is Ti −0.0031, Co −0.0082, Ni −0.0021. That splits what two elements cause together equally between them, and would add up to the first part if second order were exact.", "Orbital moments are means over a site's atoms, projected on orthogonalised (Löwdin) atomic orbitals, in second variation, and positive where parallel to the atom's spin.", "The dipolar part is summed over the spin density of the run without spin–orbit coupling. It leaves out each atom's field on itself, taking an atom to be all the points that lie nearest to it. With touching spheres as the atoms, it would be +0.0031 meV per magnetic atom, in place of +0.0034.", "In its projected form, r²SCAN sees the spin density only along the direction that is being tested, so a tilt of the spins away from that direction has no exchange field.", "The finest k-mesh has 1,944 points. The directions' energies are summed on it by tetrahedra, which have no smearing but converge more slowly with the k-mesh. The density, the spin and orbital moments and the elements' shares have a Gaussian smearing of 0.1 eV. The PAW data and the cutoff, of 561 eV, are the defaults of the DFT code."]}, "run_times": {"this_property": ["r²SCAN single point (16 atoms, 243 k-points, spin-polarised): 2.4 min on 8 vCPUs (Intel Xeon).", "NumPy and SciPy, dipolar sum over the spin density: 19 s on 8 vCPUs (Intel Xeon).", "r²SCAN single point with force-theorem magnetic anisotropy, continued from the converged state (16 atoms, 243 k-points, 1,944-point k-mesh for the non-self-consistent bands, spin-polarised): 6.4 min on 8 vCPUs (Intel Xeon).", "Together these used 73 vCPU-minutes."]}}